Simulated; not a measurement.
{"formula": "Tl2PbZrSe4", "space_group": "C2/c", "property": "orbital make-up of the electronic states", "method": {"name": "r²SCAN+rVV10, with Löwdin's projections of the states", "program": "our DFT code", "known_error": "In our tests on 61 crystals, our DFT code and VASP agreed within 0.05 eV on a centre and 1 point on a share nine times in ten, but another choice of orbitals often changes a share by 10 to 60% of itself, and typically moves a centre by 0.1 eV, or by 0.3 for an early metal's d and 0.7 for a metal's p."}, "notes": ["Our DFT code projects the states on free atoms' orbitals, made orthogonal by Löwdin's method, and our own script averages over energy, so counts and shares are approximate.", "A shell's centre is the mean energy of the middle 80% of its filled states, over all its element's atoms, and its marks are the means around their 10% and 90% points. Its count includes its share of the bonds, so a formally empty shell has one too.", "Energies are from the valence-band top, and states are counted down to −17 eV. A shell may have gaps between its marks, so its centre is a mean and needn't be a level. Weight in a distant band can pull a mark far out, and the centre too.", "The shares of the highest filled and the lowest empty state are means over any states that are degenerate with them. Those within 0.3 eV can differ, since a flatter band nearby can outweigh that state.", "The rest of the states lies in shells that aren't named, such as most elements' outer s, or in no orbital, as between the atoms. Most metals' empty p shells aren't projected on, so their neighbours' counts and shares take in part of that weight.", "These states are calculated without spin–orbit coupling, which would split Pb 6p, Se 4p and Tl 6p.", "The remaining notes are on the crystal's structure and ground state.", "Without spin–orbit coupling, the gap in r²SCAN+rVV10 of a compound of Pb, Bi or Po can be far wider than the real one, as it is in PbTe and Bi₂Te₃.", "With spin–orbit coupling a gap in r²SCAN+rVV10 is usually too narrow, so it needn't be nearer the real one than the gap without."], "values": {"filled_shells": {"Tl 6s": {"electrons_per_atom": 1.9, "centre_eV": -5.05, "lower_mark_eV": -6.5, "upper_mark_eV": -1.5}, "Tl 6p": {"electrons_per_atom": 1.0, "centre_eV": null, "lower_mark_eV": null, "upper_mark_eV": -1.6}, "Pb 6s": {"electrons_per_atom": 1.9, "centre_eV": -7.61, "lower_mark_eV": -9.7, "upper_mark_eV": -1.7}, "Pb 6p": {"electrons_per_atom": 1.6, "centre_eV": null, "lower_mark_eV": null, "upper_mark_eV": -2.1}, "Zr 4d": {"electrons_per_atom": 2.6, "centre_eV": null, "lower_mark_eV": null, "upper_mark_eV": -1.4}, "Se 4p": {"electrons_per_atom": 4.6, "centre_eV": -2.77, "lower_mark_eV": -5.1, "upper_mark_eV": -1.2}}, "shares_within_0.3_eV_of_the_valence_band_top_percent": {"Se 4p": 73, "Tl 6s": 19, "Zr 4d": 3, "Tl 6p": 2, "Pb 6p": 1, "the rest": 2}, "shares_within_0.3_eV_of_the_conduction_band_bottom_percent": {"Zr 4d": 45, "Tl 6p": 25, "Pb 6p": 12, "Se 4p": 7, "the rest": 10}, "shares_of_the_highest_filled_state_percent": {"Se 4p": 76, "Tl 6s": 20, "Pb 6p": 1, "the rest": 2}, "shares_of_the_lowest_empty_state_percent": {"Tl 6p": 51, "Pb 6p": 25, "Se 4p": 6, "Zr 4d": 2, "the rest": 16}}, "structure": {"cell": {"a": 15.899, "b": 8.495, "c": 7.043, "beta": 109.03}, "sites": [["Tl", "8f", 0.2482, 0.1259, 0.2304], ["Pb", "4e", 0, 0.8774, 0.25], ["Zr", "4e", 0, 0.3761, 0.25], ["Se", "8f", 0.1002, 0.3954, 0.0032], ["Se", "8f", 0.1091, 0.1554, 0.4685]], "relaxed_in": "r²SCAN+rVV10", "starting_structure": "a measured one from the Crystallography Open Database"}, "ground_state": {"method": "r²SCAN+rVV10", "program": "our DFT code", "energy_above_hull_meV_per_atom": 0, "magnetic_order": "none"}, "notes_on_the_results": {"notes": ["Part of Tl 6p lies far down, among the s bands, which pull its lower mark down to −13.1 eV, and can pull its centre too, which comes out at −5.13 eV, so neither is given as a value.", "Part of Pb 6p lies far down, among the s bands, which pull its lower mark down to −12.8 eV, and can pull its centre too, which comes out at −4.38 eV, so neither is given as a value.", "Part of Zr 4d lies far down, among the s bands, which pull its lower mark down to −9.4 eV, and can pull its centre too, which comes out at −3.27 eV, so neither is given as a value."]}, "run_times": {"this_property": ["Our DFT code, r²SCAN+rVV10 single point with density of states (16 atoms, 4×4×4 k-mesh, 576-point k-mesh for the density of states): 94 s on 16 vCPUs (AMD EPYC)."]}}